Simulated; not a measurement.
{"formula": "Ti3TaRu2", "space_group": "P4/mmm", "property": "optical response and colour of a metal", "method": {"name": "r²SCAN", "program": "dft", "known_error": "In our tests on 21 metals, its reflectance near 633 nm missed the measured one by 4 percentage points in the median, but by 19 to 28 in copper, TiN and AuAl₂, and in an earlier test by 38 in VN."}, "notes": ["The spectrum is that of independent particles, without local fields or spin–orbit coupling. The free electrons' damping isn't calculated, but taken as 0.1 eV. The transitions between bands are smeared by 0.1 eV, and their lifetimes, which would smooth peaks and dips, are left out.", "A reflectance is a flat surface's at normal incidence, and the colour is that of its mirror reflection in daylight. They and ε are means over polarisations. The film is free-standing and has that mean ε, and the sunlight is AM1.5G. The sphere is far smaller than the wavelength, and a value for a range is a mean over photon energy. The dip is the lowest clear local minimum from 390 to 750 nm, and its place is only rough.", "The lowest plasmon is taken as the first energy at which ε₁ rises through zero with an ε₂ under 2, or under 5 if that zero is sharp. The strongest peak of energy loss can lie far higher. Over 8 eV ε₁ often grazes zero, so the plasmon can be many eV wide, and another zero could have counted. Its energy hasn't been tested against measurement."], "values": {"unscreened_plasma_energy_of_free_electrons_eV": 4.68, "least_unscreened_plasma_energy_over_polarisations_eV": 3.54, "polarisation_of_plasmon_and_onset": "across c", "lowest_plasmon_eV": 11.32, "interband_onset_eV": null, "reflectance_percent": {"450 nm": 56, "550 nm": 58, "633 nm": 58, "650 nm": 57}, "permittivity_at_633_nm": {"ε1": 11, "ε2": 34}, "dip_in_reflectance": {"wavelength_nm": 490, "reflectance_percent": 54}, "interband_ε2": {"0.5 eV": 60, "0.75 eV": 33, "1 eV": 28, "1.25 eV": 29, "1.5 eV": 29, "2 eV": 34, "3 eV": 25, "5 eV": 13}, "colour_CIELAB": {"L*": 81, "a*": 1, "b*": 2, "C*": 2}, "sunlight_absorbed_by_an_opaque_piece_percent": 41, "daylight_through_a_10_nm_film_percent": 14, "width_of_hyperbolic_range_eV": 0.0, "absorption_of_a_small_sphere_in_water_um2_per_um3": {"400 to 700 nm": 8.8, "700 to 1350 nm": 4.0}, "mean_interband_ε2_from_800_to_2500_nm": 34}, "structure": {"cell": {"a": 3.071, "c": 9.799}, "sites": [["Ti", "1a", 0, 0, 0], ["Ti", "2g", 0, 0, 0.3111], ["Ta", "1d", 0.5, 0.5, 0.5], ["Ru", "2h", 0.5, 0.5, 0.1567]], "relaxed_in": "r²SCAN", "starting_structure": "a calculated one from the Alexandria database"}, "ground_state": {"method": "r²SCAN", "program": "dft", "energy_above_hull_meV_per_atom": 28, "magnetic_order": "none"}, "notes_on_the_results": {"notes": ["The free electrons' plasma energy is 4.68 eV (5.2 across c and 3.5 along c). The plasmon is given for light polarised across c, where the crystal conducts best. That polarisation's ε₁ first rises through zero at 0.95 eV, but with an ε₂ of 32 that is too damped to count as a plasmon. The lowest zero that is sharp, or has little loss, is the plasmon at 11.32 eV.", "For light polarised across c, the ε₂ of the transitions between bands is already over 1 at 0.3 eV, the lowest energy that is looked at, so no onset is given. A clear window, in which it stays under 1 just above the plasmon, is looked for only where the plasmon lies under 5 eV.", "At 633 nm, depending on the polarisation, it reflects 57% across c and 61% along c, a contrast of 5 points by the unrounded values.", "The absorption of a small sphere of it in water has no strong, clear peak between 0.5 and 5 eV, but rises to 35 μm² per μm³ by 5 eV. The sphere's plasmon needs ε₁ near −3.5 and a small ε₂.", "From 1.15 eV to 1.32 eV, ε₁ is negative for one polarisation and positive for another, and that is the widest of several such stretches. But to count as hyperbolic it has to be larger in size than ε₂ in both, and no such range is 0.05 eV wide. Within that stretch it comes nearest at 1.24 eV, where ε is −1.7 + 34i across c and 24 + 24i along c."]}, "run_times": {"this_property": ["r²SCAN single point with independent-particle optics (6 atoms, 588 k-points, 147-point k-mesh for the optics, 101 bands, k·p interpolation between the k-points): 46 s on 4 vCPUs (AMD EPYC)."]}}